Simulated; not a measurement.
{"formula": "Ba5Rh", "space_group": "Pmma", "property": "magnetic ground state among collinear orders", "method": {"name": "r²SCAN", "program": "dft", "known_error": "On metals with no moment on V to Ni or in an f shell in our tests, it told rightly whether a magnet has a net moment or is an antiferromagnet in 4 of 7, gave moments to 7 of 18 that have no magnetic order, and made weak magnets' moments several times too large. Its competing phases and elements may have used any of our builds. Put on one zero, their energies agreed within 0.13 meV per atom in nine of ten, but about one magnetic run in fifty ended in another state."}, "notes": ["The moments are spins alone, and a site's is that within a sphere whose radius is about 0.4 of its atom's shortest bond.", "A label such as Ba1 counts that element's sites, in the structure's order.", "The polarisation is averaged over about 0.1 eV.", "r²SCAN can give a metal moments that are too large, or that the real one lacks, and can choose the wrong order."], "caution": "Some of these results are doubtful; see the notes after them.", "values": {"magnetic_order": "ferrimagnetic", "kind_of_order_is_decided_in_this_method": true, "net_moment_μB_per_formula_unit": 0.1, "magnetisation_T": 0.004, "site_moments_μB": {"Ba1": [0.08, -0.08, 0.0], "Ba2": [0.13, -0.1], "Ba4": [0.05, -0.01], "Rh": [0.05, -0.05]}, "spin_polarisation_at_fermi_level_percent": 2, "list_of_orders": [{"order": "parallel spins on Ba2 with the smaller Ba2 opposed", "energy_meV_per_magnetic_atom": -26}, {"order": "parallel spins", "energy_meV_per_magnetic_atom": -17.3}, {"order": "spins opposed in all of the Ba1–Ba2 pairs at 6.86 Å", "energy_meV_per_magnetic_atom": -16.4}, {"order": "parallel spins on Ba2 with Ba1 opposed", "energy_meV_per_magnetic_atom": 0}]}, "structure": {"cell": {"a": 12.42, "b": 4.587, "c": 10.715}, "sites": [["Ba", "2a", 0, 0, 0], ["Ba", "2e", 0.25, 0, 0.3738], ["Ba", "2f", 0.25, 0.5, 0.0245], ["Ba", "4j", 0.094, 0.5, 0.6931], ["Rh", "2e", 0.25, 0, 0.8376]], "relaxed_in": "r²SCAN", "starting_structure": "a calculated one from the Alexandria database"}, "ground_state": {"method": "r²SCAN", "program": "dft", "energy_above_hull_meV_per_atom": 92}, "notes_on_the_results": {"notes": ["By their coarse meshes of k-points, the list's energies can be several meV off.", "Another structure of this formula, one built by analogy with a form of Ca₅Rh, in space group Pnma, lies 6 meV per atom below the crystal.", "Spins are parallel out to 4.59 Å, and opposed in all of the Ba1–Ba2 pairs at 5.07 Å and in half of the Ba2–Ba2 pairs at 6.77 Å.", "This is the lowest state found from 11 collinear starts. The list's distances and energies, per magnetic atom, are from rougher runs with fewer k-points, on the structure relaxed from parallel spins. With the two compared states relaxed and with the full k-points, the best other state whose large spins aren't parallel lies 8.9 meV per magnetic atom higher. The list leaves out further states, from −13.6 up. The atoms that count as magnetic here are 3/10 of the Ba.", "In its magnetic order, a distortion strains the crystal by up to 0.3% and shifts atoms by up to 0.04 Å, which is averaged out in the structure that is given."]}}